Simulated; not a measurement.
{"formula": "Y(NH3)(BH4)3", "space_group": "Cmc2_1", "property": "Seebeck coefficient against doping and temperature", "of": {"carriers": "electrons"}, "method": {"name": "Boltzmann equation at a constant relaxation time, on r²SCAN's bands with spin–orbit coupling and without rVV10", "program": "The DFT code and BoltzTraP2 26.3.1", "known_error": "In our only tests with gaps over 1 eV in r²SCAN, on three oxides and TiCoSb, whose gaps reach 2.2 eV, it fell short of all 14 measured coefficients, typically by a third. Our checks add no k-points between the lines that a note describes, so a value can occasionally be off by several times what they show, above all where many bands cross near an edge, as in a supercell."}, "notes": ["Each mass is that of one parabolic band with as many electrons and the same conductivity or Seebeck coefficient.", "While one sign of carrier conducts, the coefficient depends on how the relaxation time changes with energy, and not on its length. The second set of values has scattering in proportion to the density of states, which in doped crystals missed measurements by more, nearly always falling short, and sometimes had the wrong sign.", "The highest power factor is sought among the dopings of 10¹⁷ to 10²¹ per cm³ that give the coefficient the carriers' own sign, and leave the Fermi level within 0.5 eV of the gap.", "Doping only moves the Fermi level in the static crystal's bands, which is crude at 10²¹ per cm³. Phonon drag and polarons are left out, and whether the crystal can be so doped or so heated isn't calculated.", "The remaining notes are on the crystal's structure and ground state.", "The gap in r²SCAN+rVV10 is typically 20 to 30% too narrow, by our tests."], "caution": "Some of these results are doubtful; see the notes after them.", "structure": {"cell": {"a": 7.768, "b": 7.661, "c": 11.564}, "sites": [["N", "4a", 0, 0.2343, -0.0099], ["H", "4a", 0, 0.0854, 0.3421], ["H", "4a", 0, 0.1031, 0.9744], ["H", "4a", 0, 0.1653, 0.5079], ["H", "8b", 0.1052, 0.283, 0.9486], ["H", "8b", 0.1272, 0.2993, 0.3842], ["H", "8b", 0.1276, 0.0266, 0.1714], ["H", "8b", 0.1488, 0.4858, 0.5927], ["H", "8b", 0.1642, 0.4769, 0.7688], ["H", "8b", 0.2065, 0.2673, 0.674], ["Y", "4a", 0, 0.2939, 0.1988], ["B", "4a", 0, 0.21, 0.4087], ["B", "8b", 0.2231, 0.4259, 0.6766]], "relaxed_in": "r²SCAN+rVV10", "starting_structure": "a calculated one from the Materials Project"}, "values": {"net_doping_per_cm3": [1e+18, 1e+19, 1e+20, 1e+21], "seebeck_coefficient_microvolt_per_K": {"300 K": [-565, -368, -179, -34], "600 K": [-638, -440, -244, -65], "900 K": [-676, -477, -279, -90]}, "seebeck_coefficient_with_scattering_by_density_of_states_microvolt_per_K": {"300 K": [-519, -324, -152, -29], "600 K": [-615, -418, -226, -55], "900 K": [-658, -460, -263, -74]}, "seebeck_coefficient_by_axis_microvolt_per_K": {"a": {"300 K": [-566, -369, -180, -32], "600 K": [-638, -440, -243, -62], "900 K": [-674, -475, -277, -85]}, "b": {"300 K": [-566, -369, -180, -36], "600 K": [-641, -443, -246, -69], "900 K": [-679, -481, -283, -95]}, "c": {"300 K": [-487, -289, -94, 21], "600 K": [-546, -347, -148, 14], "900 K": [-586, -388, -190, -83]}}, "conductivity_over_relaxation_time_1e18_per_ohm_m_s": {"300 K": [0.029, 0.29, 2.9, 26], "600 K": [0.028, 0.28, 2.8, 25], "900 K": [0.027, 0.27, 2.7, 24]}, "conductivity_over_relaxation_time_by_axis_1e18_per_ohm_m_s": {"a": {"300 K": [0.05, 0.5, 4.9, 44], "600 K": [0.048, 0.48, 4.8, 43], "900 K": [0.046, 0.46, 4.5, 40]}, "b": {"300 K": [0.036, 0.36, 3.6, 34], "600 K": [0.035, 0.35, 3.5, 33], "900 K": [0.034, 0.34, 3.4, 32]}, "c": {"300 K": [0.0014, 0.013, 0.093, 0.1], "600 K": [0.00067, 0.0066, 0.053, 0.1], "900 K": [0.00042, 0.0041, 0.035, 0.12]}}, "fermi_level_above_the_conduction_band_bottom_eV": {"300 K": [-0.1, -0.04, 0.03, 0.23], "600 K": [-0.26, -0.14, -0.01, 0.23], "900 K": [-0.44, -0.26, -0.07, 0.22]}, "conductivity_mass_in_electron_masses": {"300 K": [0.97, 0.97, 0.98, 1.1], "600 K": [1.0, 1.0, 1.0, 1.1], "900 K": [1.0, 1.1, 1.1, 1.2]}, "seebeck_mass_in_electron_masses": {"300 K": [1.7, 1.7, 1.7, 1.1], "600 K": [1.5, 1.5, 1.5, 1.1], "900 K": [1.4, 1.4, 1.3, 1.1]}, "highest_power_factor_over_relaxation_time_1e10_W_per_m_K2_s": {"300 K": 9.5, "600 K": 19, "900 K": 27}, "doping_at_that_power_factor_per_cm3": {"300 K": 1e+20, "600 K": 3e+20, "900 K": 4e+20}, "seebeck_coefficient_at_that_power_factor_microvolt_per_K": {"300 K": -153, "600 K": -168, "900 K": -172}, "gap_of_these_bands_eV": 5.11}, "ground_state": {"method": "r²SCAN+rVV10", "program": "dft", "energy_above_hull_meV_per_atom": 8, "magnetic_order": "none"}, "notes_on_the_results": {"notes": ["The bands have a gap of 5.11 eV, against a gap of 5.11 eV without spin–orbit coupling.", "Within 0.3 eV of their bottom, the conduction bands have minima at Γ (one valley) and at the zone-boundary point k = (0, 0, 0.5) (one valley, 0.03 eV higher). Here k is in the reciprocal axes of the conventional cell. Valleys with a barrier of under 15 meV between them count as one. Where two bands cross, the interpolation can make the crossing look like a valley.", "The sums count the calculated bands' states within 1.2 eV of the band edges, with BoltzTraP2's limit on the Fermi function's argument (fd._FD_XMAX) set to 60. For the second set, our script finds the mean squared velocity at each energy in bins of 0.005 meV, on up to eight randomly shifted k-meshes.", "BoltzTraP2 interpolated the bands from 286 k-points that symmetry leaves distinct, and misses further points near the edges by about 1 meV. The crystal's lattice planes lie up to 11.6 Å apart, so each k-point near a band edge was put on a line of 12 across the zone, at right angles to those planes. As a check, the sums were repeated with lines of half as many, and with a Fourier series that is smoother from one line to the next, each time with other random shifts. That changes the given tables of Seebeck coefficients and conductivities by 4% or less, with a coefficient's size taken as at least 86 μV/K and at most 500.", "The values without an axis are for grains of all orientations side by side. It can conduct under 5% as well along c as it does at best, so the coefficient there is of little use."]}, "run_times": {"this_property": ["r²SCAN single point (40 atoms, 36 k-points): 17 s on 4 vCPUs (AMD EPYC).", "r²SCAN single point (40 atoms, 144 k-points): 11 s on 16 vCPUs (AMD EPYC).", "r²SCAN single point with band energies, 2 runs (40 atoms, 36 k-points): 9 s (bands at 18 k-points) and 11 s (bands at 38 k-points) on 16 vCPUs (AMD EPYC).", "r²SCAN single point with band energies (40 atoms, 36 k-points, bands at 7 k-points): 17 s on 4 vCPUs (AMD EPYC).", "r²SCAN+SOC single point with band energies, 3 runs (40 atoms, 36 k-points): from 10 s (bands at 17 k-points) to 81 s (bands at 106 k-points) on 16 vCPUs, summing to 2.1 min.", "r²SCAN+SOC single point with band energies (40 atoms, 36 k-points, bands at 177 k-points): 3.4 min on 16 vCPUs (Intel Xeon).", "BoltzTraP2, band interpolation and Boltzmann transport, 3 runs (40 atoms, 36 bands): from 59 s to 68 s (both of those: 286 irreducible k-points) on 4 vCPUs (AMD EPYC), summing to 3.2 min.", "BoltzTraP2, band interpolation and search for valleys (40 atoms, 36 bands, 115 irreducible k-points): 2 s on 4 vCPUs (Intel Xeon).", "Together these used 1.9 vCPU-hours."]}}